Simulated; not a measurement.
{"formula": "Y3Mg3CuZnAl", "space_group": "P-6", "property": "plasma frequency and Fermi velocity", "method": {"name": "r²SCAN", "program": "The DFT code and BoltzTraP2 26.3.1", "known_error": "In our tests on 28 metals, its plasma frequencies missed the measured ones by 13% in the median and were mostly too high, most of all in the magnets Fe and FeSn, at 1.7 and 2.6 times the measured."}, "notes": ["BoltzTraP2 interpolated the bands from 312 irreducible k-points. The sums over the Fermi surface are at 300 K, without spin–orbit coupling. The plasma frequency is Drude's, unscreened. All electrons are taken to have one mean free path λ, which isn't calculated. Correlations that make electrons heavier are left out."], "structure": {"cell": {"a": 7.514, "c": 4.152}, "sites": [["Y", "3j", 0.0054, 0.4106, 0], ["Mg", "3k", -0.0007, 0.7595, 0.5], ["Cu", "1a", 0, 0, 0], ["Zn", "1d", "1/3", "2/3", 0.5], ["Al", "1f", "2/3", "1/3", 0.5]], "relaxed_in": "r²SCAN", "starting_structure": "a calculated one from the Open Quantum Materials Database"}, "values": {"plasma_frequency_eV": 3.16, "rms_fermi_velocity_1e5_m_per_s": 3.82, "resistivity_times_mean_free_path_1e-16_ohm_m2": 20.0, "lowest_plasma_frequency_eV": 1.77, "highest_plasma_frequency_eV": 4.86, "resistivity_times_mean_free_path_along_best_axis_1e-16_ohm_m2": 8.56, "resistivity_times_mean_free_path_along_worst_axis_1e-16_ohm_m2": 59.7}, "ground_state": {"method": "r²SCAN", "program": "dft", "energy_above_hull_meV_per_atom": 3, "magnetic_order": "none"}, "notes_on_the_results": {"notes": ["The plasma frequency is 1.77 eV in the ab plane and 4.86 along c, with a root mean square of 3.16. On their own k-mesh, these sums have 0.59 states per eV and atom at the Fermi level.", "The resistivity times λ is 59.7 × 10⁻¹⁶ Ω m² in the ab plane and 8.56 along c, with a harmonic mean of 20.0."]}, "run_times": {"this_property": ["r²SCAN single point with band energies (9 atoms, 270 k-points, bands at 48 k-points): 27 s on 4 vCPUs (AMD EPYC).", "r²SCAN single point with band energies, 4 runs (9 atoms, 270 k-points): from 11 s (bands at 126 k-points) to 18 s (bands at 312 k-points) on 16 vCPUs (AMD EPYC), summing to 57 s.", "BoltzTraP2, band interpolation and Boltzmann transport, 3 runs (9 atoms, 7 bands): from 3 s (48 irreducible k-points) to 4 s (312 irreducible k-points) on 4 vCPUs (Intel Xeon), summing to 10 s.", "Together these used 18 vCPU-minutes."]}}